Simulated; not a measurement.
{"formula": "K2Ca2BiSb", "space_group": "P4mm", "property": "refractive index and optical absorption", "method": {"name": "r²SCAN with spin–orbit coupling, by independent particles, with the shift that would give HSE06's gap without the coupling, and without excitons, local fields or phonons", "program": "dft", "known_error": "In our tests it missed 15 measured gaps of compounds of Tl, Pb or Bi by 0.4 eV on average, mostly too low, and eight refractive indices were 4% too high."}, "notes": ["Each transition is smeared by 0.1 eV, which limits how well an onset is placed.", "The remaining notes are on the crystal's structure and ground state.", "Without spin–orbit coupling, the gap in r²SCAN+rVV10 of a compound of Pb, Bi or Po can be far wider than the real one, as it is in PbTe and Bi₂Te₃.", "With spin–orbit coupling a gap in r²SCAN+rVV10 is usually too narrow, so it needn't be nearer the real one than the gap without."], "caution": "Some of these results are doubtful; see the notes after them.", "values": {"refractive_index_at_long_wavelengths": 2.57, "electronic_permittivity": 6.61, "refractive_index_at_589_nm": 3.27, "refractive_index_at_589_nm_by_polarisation": {"across c": 3.29, "along c": 3.24}, "birefringence_at_long_wavelengths": 0.042, "birefringence_at_589_nm": 0.056, "abbe_number": null, "onset_of_direct_absorption_at_1_per_μm_eV": 1.7, "onset_above_band_gap_eV": 0.17, "onset_of_direct_absorption_at_10_per_μm_eV": 2.25, "direct_absorption_at_589_nm_per_μm": 6.6, "efficiency_of_an_ideal_solar_cell_0.5_μm_thick_by_direct_absorption_percent": 26.6}, "structure": {"cell": {"a": 5.323, "c": 8.295}, "sites": [["K", "1a", 0, 0, 0], ["K", "1b", 0.5, 0.5, 0.2683], ["Ca", "2c", 0.5, 0, 0.6391], ["Bi", "1a", 0, 0, 0.4261], ["Sb", "1b", 0.5, 0.5, 0.8418]], "relaxed_in": "r²SCAN+rVV10", "starting_structure": "a calculated one from the Open Quantum Materials Database"}, "ground_state": {"method": "r²SCAN+rVV10", "program": "dft", "energy_above_hull_meV_per_atom": 11, "magnetic_order": "none"}, "notes_on_the_results": {"notes": ["Every transition is moved up by 0.05 eV, which without the coupling would make the least direct gap 1.95 eV, as in HSE06. The coupling narrows r²SCAN's least direct gap by 0.41 eV, to 1.49 eV, which the shift makes 1.54 eV. It narrows r²SCAN's band gap by 0.31 eV, and the same change turns the 1.84 eV in HSE06 into 1.53 eV.", "Some polarisation reaches 1 per μm at 1.65 eV, and at 1.76 eV all of them do, a spread of 0.12 eV. By axis, it is first reached at 1.65 eV across c and 1.76 eV along c.", "Up to 9 eV, the mean ε₂, smoothed by 0.1 eV, has a peak of 11 at 3.2 eV.", "Light of 589 nm lies above the direct gap, so the index there is the real part of a complex one, which we haven't tested and which can change fast with the wavelength. The mean index rises by 0.2823 from 656 to 486 nm, for an Abbe number of 8.1, which doesn't count, since the crystal absorbs at or near those wavelengths.", "Sunlight (AM1.5G) offers 28.0 mA/cm² above the band gap of 1.53 eV, of which a film 500 nm thick on a mirror, with no reflection at its front, absorbs 23.5. With only the radiative loss of a perfect absorber with that gap, a film's efficiency would be 26.6%.", "Without the coupling, by the same functional and shift, absorption would reach 1 per μm at 2.00 eV, which is 0.16 eV above its band gap of 1.84 eV; at 589 nm the absorption would be 2.9 per μm and the index 3.23; a film's efficiency would be 20.9%."]}, "run_times": {"this_property": ["r²SCAN single point, 2 runs (6 atoms): 6 s (36 k-points) and 9 s (150 k-points) on 4 vCPUs (AMD EPYC).", "r²SCAN single point with band energies, 2 runs (6 atoms, 36 k-points): 7 s (bands at 10 k-points) and 12 s (bands at 46 k-points) on 4 vCPUs (AMD EPYC).", "HSE06 single point with band energies (6 atoms, 75 k-points, bands at 6 k-points): 39 s on 16 vCPUs (AMD EPYC).", "r²SCAN+SOC single point with band energies (6 atoms, 36 k-points, with a search for the band edges over many further k-points): 4 s on 16 vCPUs (AMD EPYC).", "r²SCAN+SOC single point with independent-particle optics (6 atoms, 64 k-points, 8,000-point k-mesh for the optics, 168 bands): 5.2 min on 16 vCPUs (AMD EPYC).", "r²SCAN single point with independent-particle optics (6 atoms, 64 k-points, 8,000-point k-mesh for the optics, 84 bands): 46 s on 16 vCPUs (AMD EPYC).", "r²SCAN single point with independent-particle optics (6 atoms, 72 k-points, 84 bands, k·p interpolation between the k-points): 28 s on 4 vCPUs (AMD EPYC).", "Together these used 1.8 vCPU-hours."]}}